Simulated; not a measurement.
{"formula": "Li2HPO3·H2O", "space_group": "P2_1/c", "property": "point defect", "of": {"defect": "Zn on Li's site", "site": ["Li", "4e", 0.1887, 0.6796, 0.6114]}, "method": {"name": "r²SCAN+rVV10 supercell at one k-point, searched from several starting structures in PBEsol, corrected for its size, and set against HSE06's band edges", "program": "VASP 6.6.1, with our DFT code for the band edges and the permittivity, and pydefect 0.10.1 for the correction"}, "notes": ["Charges from +1 to −3 were calculated, in a supercell of 160 atoms whose images lie 10.0 Å apart. There, at one mean-value k-point, away from Γ, VASP relaxed 25 defect structures with PBEsol, and then, with r²SCAN+rVV10, the best at each charge that the defect held. A relaxation stops, often at its first step in the second functional, once it is predicted to gain under 4 meV more in the first or 8 meV in the second, and that gain is counted. One that runs out of steps may have up to 50 meV left. The size correction (after Kumagai and Oba) uses a static permittivity of 4.0 to 5.9 by axis. Of three sites it is on the one that is lowest at a charge of +1, by 0.10 and 0.23 eV in PBEsol. Its other charges were started only there, and on another site its levels may differ. Of the four sites that Li has, only three were calculated.", "The remaining notes are on the crystal's structure and ground state.", "The gap in r²SCAN+rVV10 is typically 20 to 30% too narrow, by our tests."], "caution": "Some of these results are doubtful; see the notes after them.", "structure": {"cell": {"a": 4.985, "b": 8.975, "c": 16.646, "beta": 93.41}, "sites": [["Li", "4e", 0.1771, 0.1478, 0.0468], ["Li", "4e", 0.1887, 0.6796, 0.6114], ["Li", "4e", 0.3047, 0.6686, 0.9461], ["Li", "4e", 0.3069, 0.1569, 0.4399], ["H", "4e", 0.0755, 0.7358, 0.2511], ["H", "4e", 0.2271, 0.0111, 0.8078], ["H", "4e", 0.2271, 0.0632, 0.288], ["H", "4e", 0.3062, 0.0225, 0.6818], ["H", "4e", 0.2884, 0.0802, 0.1984], ["H", "4e", 0.3886, 0.7341, 0.2426], ["P", "4e", 0.2002, 0.0113, 0.602], ["P", "4e", 0.3023, 0.0019, 0.8905], ["O", "4e", 0.1054, 0.5066, 0.8952], ["O", "4e", 0.18, 0.6394, 0.4222], ["O", "4e", 0.185, 0.1425, 0.9276], ["O", "4e", 0.2238, 0.7112, 0.7281], ["O", "4e", 0.2623, 0.1378, 0.2473], ["O", "4e", 0.3021, 0.1481, 0.5581], ["O", "4e", 0.3106, 0.6331, 0.0671], ["O", "4e", 0.3907, 0.0002, 0.1028]], "relaxed_in": "r²SCAN+rVV10", "starting_structure": "a calculated one from the Materials Project"}, "values": {"stable_charges": null, "transition_levels": null, "formation_energy_with_fermi_level_at_valence_band_top_eV": null, "formation_energy_with_fermi_level_in_mid_gap_eV": null}, "ground_state": {"method": "r²SCAN+rVV10", "program": "our DFT code", "energy_above_hull_meV_per_atom": 18, "magnetic_order": "none"}, "notes_on_the_results": {"notes": ["The band edges are HSE06's, by our DFT code, 7.9 eV apart. Aligned by the mean electrostatic potential, HSE06's valence-band top lies 0.72 eV below r²SCAN+rVV10's, and its conduction-band bottom 0.39 eV above r²SCAN+rVV10's, whose gap is 6.81 eV with the supercell's settings. Unless it is said below, a deep level stays put while those edges move, so its depth changes by that edge's shift.", "The defect's levels aren't settled, since the perfect crystal itself may gain by the distortion that the defect sets off.", "What follows is what came out all the same, and none of it is settled. As the Fermi level rises through the gap, the defect's charge goes from +1 to −1, then −3. (+1/−1) lies 5.05 eV above the valence-band top and 2.86 eV below the conduction-band bottom. It takes more than one electron at once (negative U), and there the charge 0 lies 0.66 eV higher. (−1/−3) lies 5.81 eV above the valence-band top and 2.10 eV below the conduction-band bottom. It takes more than one electron at once (negative U), and there the charge −2 lies 1.49 eV higher.", "At a charge of +1, it has 4 O at 1.94 to 2.01 Å, where Li had 4 O at 1.91 to 1.96 Å. At a charge of −1, it has 2 H at 1.57 to 2.30 Å, 1 O at 2.06 Å and 1 P at 2.31 Å, where Li had 4 O at 1.91 to 1.96 Å (of which 3 O are now 2.19 to 3.98 Å away), and lies 2.0 Å off the site, and 2 H atoms have moved 2.0 to 2.6 Å off their sites. At a charge of −3, it has 2 H at 1.56 Å, where Li had 4 O at 1.91 to 1.96 Å (of which 4 O are now 2.20 to 3.05 Å away), and lies 1.2 Å off the site, and 2 O atoms have moved 1.8 to 2.0 Å off their sites.", "Formation energy, not settled: 0.89 eV with the Fermi level in mid-gap (−3.06 eV at the valence-band top and −5.08 eV at the conduction-band bottom), with chemical potentials, counted from the elements at 0 K, of −0.65 eV for Zn and −2.54 eV for Li, in equilibrium with solid Li₃PO₄ from the Materials Project, solid LiH₂PO₄ from the Materials Project and solid LiZnPO₄ from the Materials Project. By these energies the crystal can't form from H₂ and O₂ at 1000 K and 1 bar (−0.71 eV for H and −1.10 eV for O), so, of the growths that its competing phases allow, the one that needs the least of those gases is taken, whether or not it is the best. Where the energy is below zero, the defect would form until it had moved the Fermi level. These energies put the crystal 17 meV per atom above its competing phases of other formulas, which is within the functional's error, so it is taken as level with them, which narrows the chemical potentials' range or fixes them.", "At a charge of −1 it has moved so far that it is really an interstitial beside a vacancy. Only the nearest neighbours are listed, so longer bonds may be left out."], "on_the_method": {"known_error": "Twenty donors' levels were 0.15 eV from measured ones on average, but the seven deeper than 0.1 eV were 0.4 off and the worst 1.4; formation energies were 0.5 eV off for Schottky and Frenkel pairs, nearly all in halides, and a like calculation of neutral oxygen vacancies was 0.8 eV off."}}, "run_times": {"this_property": ["Our DFT code, r²SCAN single point, 2 runs (80 atoms): 9 s (16 k-points) and 26 s (60 k-points) on 16 vCPUs (AMD EPYC).", "Our DFT code, r²SCAN single point with band energies, 3 runs (80 atoms): from 11 s (16 k-points, bands at 5 k-points) to 33 s (16 k-points, bands at 44 k-points) on 16 vCPUs (AMD EPYC), summing to 57 s.", "Our DFT code, HSE06 single point with band energies (80 atoms, 8 k-points, bands at 2 k-points): 3.5 min on 32 vCPUs (AMD EPYC).", "Our DFT code, r²SCAN DFPT Γ-point phonons, permittivity and Born charges with their ground state (80 atoms, 16 k-points, further k-points of its own for the field's response): 4.7 min on 16 vCPUs (AMD EPYC).", "pydefect, finite-size charge corrections, 33 runs: 2 to 4 s each on 4 vCPUs, summing to 1.7 min.", "Its runs, timed or not, include those on the perfect crystal, and any on an element, but not those behind its hull of competing phases."]}}